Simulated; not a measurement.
{"formula": "GdNiAl", "space_group": "P-62m", "property": "electric field gradients and quadrupole couplings", "method": {"name": "r²SCAN", "program": "our DFT code", "known_error": "In our tests on 74 crystals, none a known magnet or with a U, 83 quadrupole couplings lay typically 10% from the measured ones, but small ones can be far off, and in four salts with nearly degenerate d orbitals Fe's Mössbauer splittings were mostly 1.6 to 3 times too large."}, "notes": ["The gradients are for atoms at rest. Vzz is the tensor's principal value of largest size. A coupling is the size of eQVzz/h, for the isotope's tabulated quadrupole moment Q (Stone, IAEA, INDC(NDS)-0833, 2021). A site's number counts its element's sites in the structure's order.", "Spin–orbit coupling is left out, which can move the gradients at and beside Gd. In our tests it moved some heavy elements' by next to nothing, and Bi's in Bi₂Se₃ by over half.", "The gradient at Gd is less sure than the known error says: in our tests on three metals, Gd's was 0.4 to 1.6 times the measured one.", "The gradients are those of the magnetic state, whose order, uneven filling of the orbitals or slight distortion can give a site a gradient or an asymmetry that the structure's symmetry forbids. Where it makes a site's atoms differ, the largest is given. An NQR line leaves out the hyperfine field of that order, which would split it.", "The remaining notes are on the crystal's structure and ground state.", "A real form can lie above another if it is made at high pressure or temperature. DFT can also misrank two forms, as r²SCAN puts rutile above anatase, and hcp Co above bcc.", "r²SCAN can choose the wrong magnetic order in a metal."], "caution": "Some of these results are doubtful; see the notes after them.", "values": {"sites": {"Gd": {"Vzz_1e21_V_per_m2": 8.03, "asymmetry": 0.74, "isotope": "155Gd", "quadrupole_coupling_size_MHz": 247, "highest_NQR_line_MHz": 134}, "Ni1": {"Vzz_1e21_V_per_m2": -2.35, "asymmetry": 0.0, "isotope": "61Ni", "quadrupole_coupling_size_MHz": 9.21, "highest_NQR_line_MHz": 4.6}, "Ni2": {"Vzz_1e21_V_per_m2": 6.66, "asymmetry": 0.0, "isotope": "61Ni", "quadrupole_coupling_size_MHz": 26.1, "highest_NQR_line_MHz": 13.0}, "Al": {"Vzz_1e21_V_per_m2": -1.0, "asymmetry": 0.52, "Vzz_axis": "along c", "isotope": "27Al", "quadrupole_coupling_size_MHz": 3.54, "highest_NQR_line_MHz": 1.01}}}, "structure": {"cell": {"a": 6.891, "c": 4.003}, "sites": [["Gd", "3f", 0.4174, 0, 0], ["Ni", "1a", 0, 0, 0], ["Ni", "2d", "1/3", "2/3", 0.5], ["Al", "3g", 0.7692, 0, 0.5]], "relaxed_in": "r²SCAN", "starting_structure": "a calculated one from the Materials Project"}, "ground_state": {"method": "r²SCAN", "program": "our DFT code", "energy_above_hull_meV_per_atom": 6, "magnetic_order": "ferromagnetic", "kind_of_order_is_decided_in_this_method": false}, "notes_on_the_results": {"notes": ["By Löwdin's projections, Al's p orbital along the axis of Vzz holds 0.87 electrons, and the two across it 0.78 each on average. These counts move charge from anions to cations, so they compare only between sites with like neighbours, and to about 0.03 electron. In our tests an imbalance of under 0.2 electron followed the gradient poorly.", "The gradient at Ni1 and Ni2 is less sure than the known error says. In our repeats of gradients over 0.3 × 10²¹ V/m² that passed our other checks, our DFT code's and VASP's sizes differed by over a quarter at 17 of 48 sites of Ni and 12 of 44 of Ir, against 4% of all others.", "At Gd, Ni1 and Ni2, a coarser mesh of k-points may change the gradient by up to a quarter, or by 0.04 × 10²¹ V/m² where it is small.", "The remaining notes are on the crystal's structure and ground state.", "The crystal lies 6 meV per atom above another structure of this formula, one built by analogy with a form of LaNiAl, in space group Pnma.", "The magnetic order is undecided, since the lowest states are too close to rank with confidence."]}, "run_times": {"this_property": ["Our DFT code, r²SCAN single point with electric field gradients, 2 runs (9 atoms, spin-polarised): 49 s (1,296 k-points) and 2.1 min (2,880 k-points) on 16 vCPUs (AMD EPYC).", "Our DFT code, r²SCAN single point (9 atoms, 768 k-points, spin-polarised): 2.5 min on 4 vCPUs (AMD EPYC).", "Together these used 56 vCPU-minutes."]}}